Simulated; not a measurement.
{"formula": "BaAl(BO3)F2", "space_group": "P-62c", "property": "point defect", "of": {"defect": "F vacancy"}, "method": {"name": "HSE06 supercell at one k-point, with the atoms held where r²SCAN left them after a search in PBEsol, and corrected for its size", "program": "VASP 6.6.1, with our DFT code for the band gap and the permittivities, and pydefect 0.10.1 for the correction", "known_error": "Seven anion vacancies' levels were 0.5 eV from measured ones on average."}, "notes": ["Charges from +1 to −1 were calculated, in a supercell of 64 atoms whose images lie 9.8 Å apart. There, at one mean-value k-point, away from Γ, VASP relaxed five defect structures with PBEsol, and then, with r²SCAN, the best at each charge that the defect held. A relaxation stops, often at its first step in the second functional, once it is predicted to gain under 4 meV more in the first or 8 meV in the second, and that gain is counted. One that runs out of steps may have up to 50 meV left. The size correction (after Kumagai and Oba) uses a static permittivity of 8.7 to 9.3 by axis.", "The remaining notes are on the crystal's structure and ground state.", "The gap in r²SCAN is typically 20 to 30% too narrow, by our tests."], "caution": "Some of these results are doubtful; see the notes after them.", "values": {"host_band_gap_eV": 8.3, "stable_charges": [1, 0, -1], "further_charges_may_be_stable": true, "transition_levels": [{"charges": "+1/0", "above_valence_band_eV": 6.11, "below_conduction_band_eV": 2.19}, {"charges": "0/-1", "above_valence_band_eV": 6.4, "below_conduction_band_eV": 1.9}]}, "structure": {"cell": {"a": 4.887, "c": 9.373}, "sites": [["Ba", "2a", 0, 0, 0], ["Al", "2c", "1/3", "2/3", 0.25], ["B", "2d", "2/3", "1/3", 0.25], ["O", "6h", 0.3829, 0.0555, 0.25], ["F", "4f", "1/3", "2/3", 0.0538]], "relaxed_in": "r²SCAN", "starting_structure": "a measured one from the Crystallography Open Database"}, "ground_state": {"method": "r²SCAN", "program": "our DFT code", "energy_above_hull_meV_per_atom": 0, "magnetic_order": "none"}, "notes_on_the_results": {"notes": ["VASP then ran HSE06 on three of the defect's structures and on the perfect cell, with the atoms held. Those are the states that were stable in r²SCAN or might become so, and the hybrid hasn't tested any other charge. The valence-band top is the perfect cell's highest level, moved by r²SCAN's step from its k-point to the true top, and the gap of 8.3 eV is HSE06's by our DFT code.", "As the Fermi level rises through the gap, the defect's charge goes from +1 to 0, then −1. (+1/0) lies 6.11 eV above the valence-band top and 2.19 eV below the conduction-band bottom. (0/−1) lies 6.40 eV above the valence-band top and 1.90 eV below the conduction-band bottom.", "Counting from the valence-band top, the study from r²SCAN's energies, in the same gap, has (+1/0) at 6.05 eV; (0/−1) at 6.47 eV.", "At a charge of +1, its nearest Al (at first 1.84 Å away) moves about 0.2 Å outwards. At a charge of 0, with one unpaired electron and 86% of the atoms' spin on one Al, three Ba and three O, its nearest Al (at first 1.84 Å away) moves by under 0.05 Å on average. At a charge of −1, its nearest Al (at first 1.84 Å away) moves about 0.6 Å inwards.", "The study in r²SCAN has these doubts, which the hybrid hasn't tested. With the Fermi level at the conduction-band bottom, O on F's site and a distant vacancy of O together cost 2.0 eV less, so there this vacancy may turn into such a pair.", "HSE06 often makes so wide a gap too narrow, by a few tenths of an eV or, in the widest, by over 2 eV, so levels may lie further from one edge or both than is given, and one just inside the true gap may be missed.", "The remaining notes are on the crystal's structure and ground state.", "The crystal's relaxation began in space group P-6 with 16 atoms in the primitive cell, and ended within 0.03 Å of the higher symmetry of space group P-62c."]}, "run_times": {"this_property": ["Our DFT code, r²SCAN single point (16 atoms, 75 k-points): 14 s on 4 vCPUs (AMD EPYC).", "Our DFT code, HSE06 single point with band energies (16 atoms, 32 k-points, bands at 2 k-points): 30 s on 16 vCPUs (AMD EPYC).", "Our DFT code, r²SCAN single point with band energies (16 atoms, 108 k-points, bands at 4 k-points): 13 s on 4 vCPUs (AMD EPYC).", "Our DFT code, r²SCAN DFPT Γ-point phonons, permittivity and Born charges with their ground state (16 atoms, 75 k-points, further k-points of its own for the field's response): 26 s on 16 vCPUs (AMD EPYC).", "pydefect, finite-size charge corrections, 6 runs: 2 to 3 s each on 4 vCPUs, summing to 14 s.", "Its runs, timed or not, include those on the perfect crystal, and the semilocal search for the defect's structures."]}}